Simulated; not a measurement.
{"formula": "HfAl2", "space_group": "P6_3/mmc", "property": "relaxed structure and ground state", "method": {"name": "PBE0", "program": "dft", "in_general": "The crystal is relaxed with density functional theory in a plane-wave PAW code, using PBE0, a hybrid functional with a quarter of exact exchange, with spin. DFT starts from a learned potential's guess (PET-MAD or PET-OMat) where that lies near the starting structure, and from the starting structure too where the guess goes far. A few collinear magnetic orders are tried wherever a moment survives, and the relaxation keeps the starting symmetry unless such an order lowers it. All this is at 0 K, for perfectly ordered crystals, without zero-point energy, spin–orbit coupling, a Hubbard U or long-range dispersion forces. Here r²SCAN relaxes each crystal first and searches its magnetic orders. PBE0 then relaxes it again on a coarser k-mesh, and its energy is corrected to the usual mesh by the change that r²SCAN shows between the two. In HSE06, where we tested it, that leaves an error of about 2 meV per atom in an insulator, and up to 20 in a metal. Where both functionals give a crystal no moments and a gap of over 0.15 eV, and r²SCAN shows that the coarser mesh displaces its structure, that is corrected in the same way."}, "notes": ["PBE0 began from r²SCAN's result, and ran on a coarser k-mesh. Its energy is corrected to the usual mesh by the change that r²SCAN shows between the two, which in a metal leaves it uncertain by 5 to 20 meV per atom."], "values": {"volume_Å3_per_atom": 17.17, "density_g_per_cm3": 7.5, "formation_energy_eV_per_atom": -0.522, "band_gap_eV": 0.0, "magnetic_order": "none"}, "structure": {"cell": {"a": 5.236, "c": 8.678}, "sites": [["Hf", "4f", "1/3", "2/3", 0.0662], ["Al", "2a", 0, 0, 0], ["Al", "6h", 0.8291, 0.6582, 0.25]], "relaxed_in": "PBE0", "starting_structure": "a calculated one from the Materials Project", "before_relaxation": {"space_group": "P6_3/mmc", "cell": {"a": 5.221, "c": 8.656}, "sites": [["Hf", "4f", "1/3", "2/3", 0.0648], ["Al", "2a", 0, 0, 0], ["Al", "6h", 0.8293, 0.6586, 0.25]]}}, "notes_on_the_results": {"notes": ["Relaxed HfAl₂: space group P6_3/mmc, 12 atoms in the primitive cell, 17.17 Å³ per atom, 7.50 g/cm³", "Neighbours: Hf has 12 Al (6 at 3.07, 3 at 3.08 and 3 at 3.11 Å) and 4 Hf (1 at 3.19 and 3 at 3.23 Å). Al1 has 6 Al at 2.67 Å and 6 Hf at 3.08 Å [icosahedron]. Al2 has 6 Al (2 at 2.55, 2 at 2.67 and 2 at 2.68 Å) and 6 Hf (4 at 3.07 and 2 at 3.11 Å) [icosahedron].", "Formation energy: −0.522 eV per atom, from hcp Hf (space group P6_3/mmc) and fcc Al (space group Fm-3m).", "Magnetism: no moments. No lower state with moments came from a search in r²SCAN.", "r²SCAN had relaxed the crystal to 17.08 Å³ per atom.", "Band gap (PBE0): none, so it is a metal."]}, "run_times": {"this_calculation": ["r²SCAN single point, 6 runs (12 atoms): from 6 s (196 k-points, spin-polarised, light settings) to 17 s (600 k-points) on 4 vCPUs, summing to 59 s.", "r²SCAN single point (12 atoms, 600 k-points): 4 s on 16 vCPUs (AMD EPYC).", "r²SCAN relaxation (12 atoms, 245 k-points, 5 steps): 3 s on one H100 GPU.", "PBE0 relaxation (12 atoms, 75 k-points, 5 steps): 2.6 min on 16 vCPUs (AMD EPYC).", "Together these used 46 vCPU-minutes and 3 s of an H100."]}}